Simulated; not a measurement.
{"film": "amorphous In–Ga–Zn oxide (In:Ga:Zn = 2:3:1)", "defect": "one added H", "series": "Added H atoms in amorphous In–Ga–Zn oxide (In:Ga:Zn = 2:3:1), from site to site", "method": "Plane-wave PAW DFT in our DFT code, at the one k-point (¼, ¼, ¼) and at the film's own fixed lattice. r²SCAN found the structures, with the middle of a smooth cutoff at 330 eV in the searches and then at 540 eV. HSE06, DD-PBE0 and HISS are single points at those structures, at 510 eV. DD-PBE0 has 1/ε∞ = 0.282 of exact exchange, by the film's calculated ε∞, and HISS is a double range-separated hybrid. An even number of electrons was relaxed without spin, and then tested for a lower magnetic state in r²SCAN, but in the hybrids only at saddles with a narrow gap. \"HSE06, relaxed\" is no single point, but has each structure converged again in HSE06. At each charge DFT relaxed starting structures about the site, and for a full shell that stayed there a learned potential proposed more. The lowest form at the site was taken, which needn't be the lowest in the cell. Where hops were searched, it then settled, step by step, into any lower minimum that it reaches with its electrons kept, either over less than 0.2 eV or, if that minimum is no hop away, by a way no higher than its lowest hop. Values are for the settled form unless they say otherwise. H was searched throughout one sphere, of radius 3.5 Å about an O, so its forms lie at different places. At +1 it's a hydroxyl. At −1 it was searched as H⁻ on metal, and separately as a hydroxyl beside two electrons that metals trap within 4.2 Å of the H, and a level takes the lower of those in each method unless it says otherwise. That second search mostly began by drawing two metals together as the O between them made way. It had no learned potential, hops or settling, so how fast its form arises is unknown, and charge 0 wasn't started from it. A hop moves an O or H by over 1.5 Å to another site, or changes what an H is bonded to. It keeps any trapped electrons at every minimum and saddle on its way, and in r²SCAN has a barrier back of at least 0.15 eV. Its barrier is r²SCAN's highest saddle over the start, with no zero-point energy or correction for images. Where it has several, those within 0.1 eV of that one were tested too, and some lower ones, as where its prefactor is large. Its rate adds the waiting time over any of them that lengthens the wait by a quarter or more in some method. An untested one may still be the slowest. A rate is along that one way, and counts no time in any minimum but the start. A hop's end may fall further. A single hop may be undone, so these aren't the activation energies of diffusion. Climbing-image nudged elastic bands (NEBs) ran towards the likeliest neighbouring minima. A saddle was sought at each hump, and any that converged was relaxed down both sides, until saddles, or NEBs with no hump, joined the two ends, or a few rounds had run. The lowest hops found are given, with each sort of end in turn. Rates are from harmonic transition-state theory with quantum modes and no thermal expansion, times Skodje and Truhlar's tunnelling factor for a parabolic barrier. A prefactor is one saddle's rate divided by exp(−barrier/kT), so it includes the zero-point energy, which the barrier leaves out. Every method's rate has r²SCAN's prefactor, in which any other mode within 15 cm⁻¹ of zero counts as 15. The modes are the whole cell's, at the lower cutoff. Structures and charges are r²SCAN's. In, Ga and Zn count as bonded to O within 2.65, 2.35 and 2.5 Å, and to H within 2.45, 2.2 and 2.25. A bond to O is broken or made if it passes that by 0.15 Å on both sides. Coordinates are in Å from the O, the vacant site, the H or the middle of two H.", "film's_making": "The film is modelled by 8 cubic, periodic and stoichiometric cells of 174 atoms, with no surface and no hydrogen of their own. A learned potential cooled each from a melt, at 10 K/ps from 1,900 to 700 K, at no pressure. r²SCAN relaxed the cells to zero pressure, though a cube keeps a shear stress of about 1 GPa, and aged them: it put a vacancy (neutral, and +2) or a proton at each O, or a hydride beside each metal atom, relaxed, undid that and relaxed again, and kept any form that was over 0.04 eV lower with no O–O or metal–metal bond. A wider search can still find lower ones. A sputtered or ALD film isn't made so, and its structure may differ.", "known_errors": "At 34 sites r²SCAN's search was repeated with twice the effort and another seed. Of their 50 lowest barriers, 37 stayed within 0.05 eV. The rest moved by a median of 24%, and three several-fold, mostly as the defect began in another form. At the full cutoff and with opposite finite differences, 12 hops' r²SCAN prefactors moved by 0.08 of a decade (root mean square; 20%), but the harmonic approximation itself wasn't tested. Converged again in cells eight times as large, in r²SCAN at the lower cutoff, 61 barriers moved by 0.10 eV (root mean square; 12% of their mean), and most where the defect rearranges the film widely. Nine more had saddles whose filled level lay over r²SCAN's conduction edge or within 0.3 eV of it, and at least four of those ionised. Even with their electrons kept at the defect, the nine fell by 25% on average (17% in HSE06 at those structures), and two by over 75%. At the same structures, 31 r²SCAN barriers differed in VASP by 0.05 eV (root mean square; 6%). Against the RPA at the same structures, 36 barriers of defects with H were on average 12% lower in r²SCAN, and 7 to 8% in HSE06 and DD-PBE0, while HISS's scattered by 12%. For 24 of bare vacancies, the root mean square difference was 5% in HSE06 and DD-PBE0, 10% in r²SCAN and 14% in HISS. ", "lab_check": "We found no measurement of single hops in a film, or of H⁻'s, so only H⁺'s long-range diffusion was tested. For H⁺ in crystalline In₂O₃, HSE06's diffusivity at 450 °C was 6 times the measured one, within our bar of 30 times, but its activation energy was 44% (0.21 eV) too high, which misses our bar of 25%. In amorphous InGaZnO₄, HSE06's diffusivity (a geometric mean of eight cells) was off from four measured ones by a factor of 12 (from the logarithms' root mean square), within the bar of 30, being about 12 times too low at 100 °C and 19 times too high at 400. Its activation energy was 54% (0.44 eV) over the slope through those four, which misses the bar of 25%, and the other methods' were 46 to 68% over. The search was widened after the first comparison, in which HSE06 had a factor of 14 and 61%. The four are from one study, by way of a later paper's figure, of films rich in H whose ratio we took to be 1:1:1, and don't lie on one line: deuterium's slope up to 200 °C is 0.89 eV, and H's from 300 °C is 1.29. In crystalline ZnO, where we set no bar as measured slopes disagree, HSE06's diffusivity at 300 °C was about 85 times two measured ones, which traps may lower. Models of films' anneals and transistors' drift that were built on like calculations have missed their tests against measurements.", "cell": {"atoms": "In24 Ga36 Zn12 O102", "side_Å": 12.98, "film's_density_g/cm³": 5.81}, "site": "cell 7, site 124, an O that was chosen at random, apart from its cell's others", "charges": [{"charge": "+1", "start": {"hydrogen_is": "a hydroxyl", "hydrogen": [{"nearest_O_Å": 0.978, "next_O_Å": 2.08, "between_those_O_Å": 3.01, "nearest_O's_metals": "Ga at 1.88 Å (4 O), In at 2.22 Å (5 O)", "Bader_charge_e": 0.59}]}, "search": "18 relaxations at neighbouring places, 31 NEBs and 29 saddles", "hops": [{"hop": "the proton moves to another O", "saddles_on_the_way": 3, "H_moves_Å": [4.35], "film's_change": {"furthest_move": "O by 1.03 Å", "move_over_0.5_Å": "2 O and 1 In", "bonds_broken": "1 Zn–O", "bonds_made": "2 Ga–O"}, "saddle": {"its_unstable_mode_moves_most": "O", "hydrogen": [{"nearest_O_Å": 0.991, "next_O_Å": 2.0, "between_those_O_Å": 2.91, "nearest_O's_metals": "Ga at 1.92 Å (4 O), Ga at 1.92 Å (4 O)", "Bader_charge_e": 0.63}], "moving_O's_metals": "Ga at 1.79 Å (4 O), In at 2.07 Å (5 O)", "atoms_within_3.5_Å_of_the_moving_O_xyz": "O 0.00 0.00 0.00; Ga -0.59 -0.98 1.38; H -0.21 -1.63 -1.14; In -0.47 1.37 -1.48; Ga 2.20 -0.25 1.38; O 1.13 -1.65 1.81; O 0.91 0.18 -2.61; O 2.70 0.64 -0.15; O -0.69 -2.45 -1.41; Ga 2.46 -0.33 -1.72; O -1.22 -0.21 2.83; O -2.29 0.55 -2.03; O -1.66 -2.46 1.13; O 2.48 -2.07 -1.25", "imaginary_wavenumber_cm⁻¹": 86}, "end": {"hydrogen_is": "a hydroxyl", "hydrogen": [{"nearest_O_Å": 0.978, "next_O_Å": 1.9, "between_those_O_Å": 2.82, "nearest_O's_metals": "Ga at 1.87 Å (4 O), Ga at 2.09 Å (5 O)", "Bader_charge_e": 0.6}]}, "end_over_the_start_eV": {"r²SCAN": -0.26, "HSE06": -0.2, "DD-PBE0": -0.18, "HISS": -0.09, "HSE06, relaxed": -0.19}, "barrier_eV": {"r²SCAN": 0.67, "HSE06": 0.72, "DD-PBE0": 0.74, "HISS": 0.79, "HSE06, relaxed": 0.73}, "barrier's_range_across_methods": {"eV": 0.12, "percent_of_their_mean": 16}, "zero-point_change_eV": -0.03, "rates": {"100 °C": {"prefactor_THz": 23.0, "log10_of_the_rate_per_second": {"r²SCAN": 4.3, "HSE06": 3.6, "DD-PBE0": 3.4, "HISS": 2.7, "HSE06, relaxed": 3.5}, "range_in_decades": 1.6, "H's_rate_over_D's": 1.1}, "250 °C": {"prefactor_THz": 20.0, "log10_of_the_rate_per_second": {"r²SCAN": 6.9, "HSE06": 6.3, "DD-PBE0": 6.2, "HISS": 5.7, "HSE06, relaxed": 6.3}, "range_in_decades": 1.1, "H's_rate_over_D's": 1.1}, "400 °C": {"prefactor_THz": 19.0, "log10_of_the_rate_per_second": {"r²SCAN": 8.3, "HSE06": 7.9, "DD-PBE0": 7.8, "HISS": 7.4, "HSE06, relaxed": 7.8}, "range_in_decades": 0.9, "H's_rate_over_D's": 1.0}}}, {"hop": "the proton moves to another O", "saddles_on_the_way": 3, "H_moves_Å": [3.42], "film's_change": {"furthest_move": "Ga by 1.78 Å", "move_over_0.5_Å": "2 Ga and 6 O", "bonds_broken": "3 Ga–O and 2 Zn–O", "bonds_made": "1 In–O and 5 Ga–O"}, "saddle": {"its_unstable_mode_moves_most": "H", "hydrogen": [{"nearest_O_Å": 1.243, "next_O_Å": 1.26, "between_those_O_Å": 2.5, "nearest_O's_metals": "Ga at 1.87 Å (4 O), In at 2.11 Å (5 O)", "Bader_charge_e": 0.62}], "atoms_within_3.5_Å_of_the_moving_H_xyz": "H 0.00 0.00 0.00; O -0.82 -0.31 -0.88; O 0.79 0.31 0.93; Ga -1.53 -1.82 -0.03; Ga 0.45 2.09 1.15; O 2.11 -0.53 -1.43; O 0.09 -2.67 0.27; O -1.38 2.14 1.13; O -2.20 -1.13 1.45; Ga 1.51 -2.32 -0.83; O 1.28 2.74 -0.42; Zn -2.63 0.71 1.44; In -1.54 0.57 -2.66; Ga 2.34 1.56 -1.43; In 1.77 -0.50 2.61", "imaginary_wavenumber_cm⁻¹": 1149}, "end": {"hydrogen_is": "a hydroxyl", "hydrogen": [{"nearest_O_Å": 0.978, "next_O_Å": 2.16, "between_those_O_Å": 3.09, "nearest_O's_metals": "Ga at 1.85 Å (4 O), In at 2.10 Å (6 O)", "Bader_charge_e": 0.63}]}, "end_over_the_start_eV": {"r²SCAN": 0.85, "HSE06": 1.01, "DD-PBE0": 1.05, "HISS": 1.19, "HSE06, relaxed": 1.03}, "barrier_eV": {"r²SCAN": 1.26, "HSE06": 1.48, "DD-PBE0": 1.56, "HISS": 1.85, "HSE06, relaxed": 1.49}, "barrier's_range_across_methods": {"eV": 0.59, "percent_of_their_mean": 39}, "zero-point_change_eV": -0.22, "rates": {"100 °C": {"prefactor_THz": 53000.0, "log10_of_the_rate_per_second": {"r²SCAN": -0.2, "HSE06": -3.2, "DD-PBE0": -4.3, "HISS": -8.2, "HSE06, relaxed": -3.4}, "range_in_decades": 8.0, "H's_rate_over_D's": 6.4}, "250 °C": {"prefactor_THz": 7600.0, "log10_of_the_rate_per_second": {"r²SCAN": 3.8, "HSE06": 1.7, "DD-PBE0": 0.9, "HISS": -1.9, "HSE06, relaxed": 1.5}, "range_in_decades": 5.7, "H's_rate_over_D's": 3.5}, "400 °C": {"prefactor_THz": 3000.0, "log10_of_the_rate_per_second": {"r²SCAN": 6.1, "HSE06": 4.4, "DD-PBE0": 3.8, "HISS": 1.6, "HSE06, relaxed": 4.3}, "range_in_decades": 4.4, "H's_rate_over_D's": 2.6}}, "notes": ["Its prefactor is unusually large, as the modes are much softer at the saddle. The harmonic rate may be too high, or another of its saddles may limit it."]}, {"hop": "the proton moves to another O", "saddles_on_the_way": 3, "H_moves_Å": [3.99], "film's_change": {"furthest_move": "O by 1.05 Å", "move_over_0.5_Å": "1 O and 1 In", "bonds_broken": "1 In–O", "bonds_made": "2 Ga–O"}, "saddle": {"its_unstable_mode_moves_most": "H", "hydrogen": [{"nearest_O_Å": 1.104, "next_O_Å": 1.44, "between_those_O_Å": 2.41, "nearest_O's_metals": "Ga at 1.92 Å (4 O), Ga at 1.92 Å (4 O), In at 2.40 Å (6 O)", "Bader_charge_e": 0.63}], "atoms_within_3.5_Å_of_the_moving_H_xyz": "H 0.00 0.00 0.00; O 0.53 0.44 -0.86; O -0.54 0.34 1.29; In -1.10 1.94 0.07; Ga 2.26 0.06 -0.11; O -1.30 -2.20 0.05; O 2.22 -1.68 0.35; O -2.74 0.85 -0.62; O 2.35 1.00 1.47; Ga 0.91 0.65 -2.74; Ga -0.92 -0.66 2.75; O 0.71 -2.23 -2.29; Ga -0.87 -2.73 -1.67; In -3.18 -1.16 -0.42", "imaginary_wavenumber_cm⁻¹": 688}, "end": {"hydrogen_is": "a hydroxyl", "hydrogen": [{"nearest_O_Å": 0.979, "next_O_Å": 2.25, "between_those_O_Å": 2.88, "nearest_O's_metals": "Ga at 1.95 Å (4 O), Ga at 2.00 Å (4 O), In at 2.42 Å (5 O)", "Bader_charge_e": 0.62}]}, "end_over_the_start_eV": {"r²SCAN": 0.68, "HSE06": 0.76, "DD-PBE0": 0.79, "HISS": 0.91, "HSE06, relaxed": 0.76}, "barrier_eV": {"r²SCAN": 1.31, "HSE06": 1.36, "DD-PBE0": 1.39, "HISS": 1.48, "HSE06, relaxed": 1.38}, "barrier's_range_across_methods": {"eV": 0.17, "percent_of_their_mean": 12}, "zero-point_change_eV": -0.12, "rates": {"100 °C": {"prefactor_THz": 410.0, "log10_of_the_rate_per_second": {"r²SCAN": -3.1, "HSE06": -3.8, "DD-PBE0": -4.2, "HISS": -5.4, "HSE06, relaxed": -4.1}, "range_in_decades": 2.3, "H's_rate_over_D's": 3.4}, "250 °C": {"prefactor_THz": 140.0, "log10_of_the_rate_per_second": {"r²SCAN": 1.6, "HSE06": 1.0, "DD-PBE0": 0.8, "HISS": -0.1, "HSE06, relaxed": 0.8}, "range_in_decades": 1.7, "H's_rate_over_D's": 2.5}, "400 °C": {"prefactor_THz": 84.0, "log10_of_the_rate_per_second": {"r²SCAN": 4.1, "HSE06": 3.7, "DD-PBE0": 3.5, "HISS": 2.8, "HSE06, relaxed": 3.6}, "range_in_decades": 1.3, "H's_rate_over_D's": 2.1}}}]}, {"charge": "−1", "start": {"hydrogen_is": "H on metal", "hydrogen": [{"nearest_O_Å": 2.386, "its_metals": "In at 1.86 Å (4 O), In at 1.96 Å (5 O)", "Bader_charge_e": -0.46}]}, "search": "22 relaxations at neighbouring places, 14 NEBs and 18 saddles", "ionising": "It can give electrons to the conduction band, as it becomes a hydroxyl. In r²SCAN the lowest such way found has its top 1.20 eV over the start. That is only an upper bound, and has no rate, since the band lies well over its true edge at this k-point.", "hops": [{"hop": "H moves among the metals", "saddles_on_the_way": 2, "H_moves_Å": [2.5], "film's_change": {"furthest_move": "O by 1.37 Å", "move_over_0.5_Å": "4 O", "bonds_broken": "1 In–O", "bonds_made": "3 In–O and 2 Ga–O"}, "saddle": {"its_unstable_mode_moves_most": "O", "hydrogen": [{"nearest_O_Å": 2.544, "its_metals": "In at 1.93 Å (4 O), Ga at 2.09 Å (4 O)", "Bader_charge_e": -0.48}], "moving_O's_metals": "In at 2.09 Å (5 O), In at 2.12 Å (6 O), In at 2.16 Å (6 O)", "atoms_within_3.5_Å_of_the_moving_O_xyz": "O 0.00 0.00 0.00; In -1.11 1.75 -0.22; In 1.25 -0.05 -1.71; In 0.54 -1.57 1.38; H -0.81 -1.48 -1.94; O 2.22 -1.37 -0.29; In 2.07 1.26 1.41; O 0.35 2.53 1.15; O -0.68 -0.54 2.70; O -0.18 1.93 -2.11; O 2.32 1.70 -0.76; O -0.61 -2.92 0.33; In -2.20 -2.09 -0.74; Zn -2.45 -0.09 2.02; O 2.24 -0.78 2.31; O -2.25 1.82 1.65", "imaginary_wavenumber_cm⁻¹": 120}, "end": {"hydrogen_is": "H on metal", "hydrogen": [{"nearest_O_Å": 2.397, "its_metals": "Ga at 1.67 Å (4 O), In at 2.19 Å (5 O)", "Bader_charge_e": -0.48}]}, "end_over_the_start_eV": {"r²SCAN": 0.19, "HSE06": 0.41, "DD-PBE0": 0.46, "HISS": 0.69, "HSE06, relaxed": 0.42}, "barrier_eV": {"r²SCAN": 0.48, "HSE06": 0.68, "DD-PBE0": 0.73, "HISS": 0.93, "HSE06, relaxed": 0.67}, "barrier's_range_across_methods": {"eV": 0.45, "percent_of_their_mean": 64}, "zero-point_change_eV": -0.11, "other_saddles_that_slow_it": [{"over_r²SCAN's_highest_eV": {"r²SCAN": -0.28, "HSE06": -0.39, "DD-PBE0": -0.45, "HISS": -0.72}, "imaginary_wavenumber_cm⁻¹": 57, "zero-point_change_eV": -0.01, "prefactor_THz": {"100 °C": 3.4, "250 °C": 3.4, "400 °C": 3.4}}], "rates": {"100 °C": {"prefactor_THz": 580.0, "log10_of_the_rate_per_second": {"r²SCAN": 8.3, "HSE06": 5.6, "DD-PBE0": 5.0, "HISS": 2.3, "HSE06, relaxed": 5.7}, "range_in_decades": 6.0, "H's_rate_over_D's": 1.2}, "250 °C": {"prefactor_THz": 330.0, "log10_of_the_rate_per_second": {"r²SCAN": 9.8, "HSE06": 8.0, "DD-PBE0": 7.5, "HISS": 5.6, "HSE06, relaxed": 8.0}, "range_in_decades": 4.2, "H's_rate_over_D's": 1.1}, "400 °C": {"prefactor_THz": 260.0, "log10_of_the_rate_per_second": {"r²SCAN": 10.6, "HSE06": 9.3, "DD-PBE0": 9.0, "HISS": 7.5, "HSE06, relaxed": 9.3}, "range_in_decades": 3.1, "H's_rate_over_D's": 1.1}}, "notes": ["Its rates, and H's over D's (in r²SCAN), count the other saddle given too, while the barrier and the prefactor beside them are those of r²SCAN's highest alone. A height over it is from single points at both saddles, as the search left them, with spin tested only at a narrow gap. Relaxed HSE06 takes HSE06's."]}, {"hop": "H moves among the metals", "saddles_on_the_way": 1, "H_moves_Å": [2.62], "film's_change": {"furthest_move": "O by 1.45 Å", "move_over_0.5_Å": "8 O and 4 Ga", "bonds_broken": "2 In–O, 2 Ga–O and 2 Zn–O", "bonds_made": "4 In–O and 2 Ga–O"}, "saddle": {"its_unstable_mode_moves_most": "O", "hydrogen": [{"nearest_O_Å": 2.133, "its_metals": "In at 1.84 Å (4 O), Zn at 1.88 Å (4 O), In at 2.17 Å (5 O)", "Bader_charge_e": -0.45}], "moving_O's_metals": "In at 2.03 Å (5 O), In at 2.06 Å (5 O), In at 2.12 Å (6 O)", "atoms_within_3.5_Å_of_the_moving_O_xyz": "O 0.00 0.00 0.00; In 1.47 -0.04 -1.39; In -1.29 1.60 0.12; In 0.30 -1.26 1.68; H -1.97 -0.37 0.73; O 2.11 -1.40 0.15; O -0.39 2.19 -1.67; O 0.14 2.41 1.52; O -0.74 -2.74 0.63; O 2.32 1.78 -0.38; In 2.03 1.56 1.81; O -0.87 -0.17 3.09; In -2.64 -1.94 0.06; O 1.96 -0.41 2.71; O 1.41 -2.01 -2.45", "imaginary_wavenumber_cm⁻¹": 41}, "end": {"hydrogen_is": "H on metal", "hydrogen": [{"nearest_O_Å": 2.391, "its_metals": "In at 1.97 Å (6 O), Zn at 2.00 Å (4 O), In at 2.00 Å (5 O)", "Bader_charge_e": -0.46}]}, "end_over_the_start_eV": {"r²SCAN": 0.18, "HSE06": 0.41, "DD-PBE0": 0.49, "HISS": 0.82, "HSE06, relaxed": 0.41}, "barrier_eV": {"r²SCAN": 0.77, "HSE06": 0.82, "DD-PBE0": 0.86, "HISS": 1.01, "HSE06, relaxed": 0.83}, "barrier's_range_across_methods": {"eV": 0.24, "percent_of_their_mean": 28}, "zero-point_change_eV": -0.02, "rates": {"100 °C": {"prefactor_THz": 4.2, "log10_of_the_rate_per_second": {"r²SCAN": 2.2, "HSE06": 1.5, "DD-PBE0": 1.0, "HISS": -1.0, "HSE06, relaxed": 1.4}, "range_in_decades": 3.2, "H's_rate_over_D's": 0.9}, "250 °C": {"prefactor_THz": 3.9, "log10_of_the_rate_per_second": {"r²SCAN": 5.2, "HSE06": 4.7, "DD-PBE0": 4.3, "HISS": 2.8, "HSE06, relaxed": 4.6}, "range_in_decades": 2.3, "H's_rate_over_D's": 1.0}, "400 °C": {"prefactor_THz": 3.8, "log10_of_the_rate_per_second": {"r²SCAN": 6.8, "HSE06": 6.4, "DD-PBE0": 6.1, "HISS": 5.0, "HSE06, relaxed": 6.3}, "range_in_decades": 1.8, "H's_rate_over_D's": 1.0}}}]}], "note_on_the_runs": "A run of rough relaxations has up to four, with the time of all and the steps of the longest.", "run_times": ["rough r²SCAN relaxations of a search, in our DFT code, 11 runs (175 atoms): 243 to 1,268 s each on 4 vCPUs (AMD EPYC, Intel Xeon).", "rough r²SCAN bands, with their saddles and descents, in our DFT code, 45 runs (175 atoms): 114 to 3,511 s each on 8 vCPUs (AMD EPYC, Intel Xeon).", "r²SCAN saddle search and single point, in our DFT code, 6 runs (175 atoms): 216 to 1,088 s each on 8 vCPUs (AMD EPYC, Intel Xeon).", "single points in HSE06, DD-PBE0, HISS, with the search for lower states, in our DFT code, 10 runs (175 atoms): 43 to 55 s each on one H100.", "HSE06 saddle search and single point, in our DFT code, 5 runs (175 atoms): 33 to 66 s each on one H100.", "r²SCAN relaxation and single point, in our DFT code, 5 runs (175 atoms): 170 to 396 s each on 8 vCPUs (AMD EPYC, Intel Xeon).", "HSE06 relaxation and single point, in our DFT code, 5 runs (175 atoms): 28 to 35 s each on one H100.", "the whole cell's rough r²SCAN force constants, by finite differences, in our DFT code, 2 runs (175 atoms): 191 to 217 s each on one H100.", "the whole cell's rough r²SCAN force constants, by finite differences, in our DFT code, 6 runs (175 atoms): 12,530 to 14,925 s each on 4 vCPUs (AMD EPYC).", "single points in r²SCAN, HSE06, DD-PBE0, HISS, with the search for lower states, in our DFT code, 2 runs (175 atoms): 42 to 46 s each on one H100."]}